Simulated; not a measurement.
{"material": "amorphous SiO₂/largely crystalline HfO₂ with an oxide layer of 50% Ge and 50% Sr", "family": "dipole layers between amorphous silica and largely crystalline hafnia", "design": {"dopant": "Ge", "codopant": "Sr", "share": 50}, "added_cations_1e14_per_cm2": {"Ge": 3.63, "Sr": 3.63}, "method": "Learned potentials made this structure. NEP89 quenched the two films, and PET-MAD relaxed them, and then, with every mass set to 25 u, melted the middle of the stack at 5000 K, held it at 3200 K for 4.5 ps, cooled it to 1400 K in 9 ps and then to 100 K, and relaxed it. r²SCAN at 500 eV (PAW, Γ point, dipole correction) then relaxed it for up to 12 steps, towards 0.12 eV/Å. Atoms tagged 0 stayed where the potentials put them, and those tagged 2 moved as one body. The undoped stacks' and crystalline oxides' values were calculated beforehand in the DFT code, with the same PAW files. A threshold shift is the vacuum step of a blank, which is the same stack with a layer of HfO₂, less this stack's.", "check_against_measurements": "This method missed its check: for six elements, differences between mean shifts were 0.32 V off, where 0.25 was allowed and predicting no change gives 0.44. That supports a large change's direction, and not its size. The other quantities are unchecked. No measured shift was compared for Ge. Measured with Sr alone, in other stacks: the most negative of five caps of unknown dose (Kirsch et al., Applied Physics Letters, 2008), whose shifts were 0.25 to 0.6 V in size (Sivasubramani et al., VLSI Symposium 2007).", "limits": "There is no silicon channel, gate metal or fixed charge, and the layer was put at the interface by hand. The potentials have no explicit long-range electrostatics. PET-MAD's energies favour large dipoles more than r²SCAN's do, so it probably exaggerates differences between layers. The slab's free faces can set its gap. The melt's height is fixed by an assumed volume for each oxide, which the added thickness mostly repeats.", "note": "This is one small glass. Its step scatters from glass to glass by 0.6 to 1.2 V, depending on the layer, so only the mean of many is a prediction. A state's shares are as the DFT code divides it among the atoms, and another division would give other shares.", "zero_of_the_shifts": "The blank only adds HfO₂ to HfO₂, which should shift nothing, yet its vacuum step lies 0.26 ± 0.05 V from that of the stack with no layer, for an unknown cause. So the zero of these shifts is unsure by about that much, and those from the blank were mostly more negative than the measured ones.", "threshold_shift_of_all_cells_V": {"mean": -0.64, "standard_error": 0.074, "cells": 128, "mean_from_the_stack_with_no_layer": -0.375}, "r2SCAN": {"vacuum_step_hafnia_less_silica_eV": -1.947, "slab_gap_eV": 3.684, "highest_filled_state_shares": {"Si": 0.05, "O": 0.94, "Hf": 0.0, "Sr": 0.01, "Ge": 0.0}, "lowest_empty_state_shares": {"Si": 0.0, "O": 0.39, "Hf": 0.61, "Sr": 0.0, "Ge": 0.0}, "threshold_shift_V": -0.075, "largest_force_left_eV_per_angstrom": 0.118, "dopants": {"Ge": {"effective_coordination_number": 4.55, "oxygen_bond_angstrom": 1.798, "share_of_its_oxygens_on_Si": 0.47, "share_of_its_oxygens_on_Hf": 0.53}, "Sr": {"effective_coordination_number": 5.53, "oxygen_bond_angstrom": 2.546, "share_of_its_oxygens_on_Si": 0.55, "share_of_its_oxygens_on_Hf": 0.55}}, "Si_O_Si_bridges": 40, "oxygens_on_one_Si": 16, "O_O_bonds": 0}, "structure_from_the_learned_potentials": {"cell_angstrom": [10.5, 10.5, 29.0], "elements": "Si O Si O Si O Si Si O O O Si O Si O O O Si O O O O Si O Si O O O O Si O O O O O O Si Si Si Si Si O O O O O Si O O O O O O O O O Si O O O Si Si O O O Si O Si O O Si Si O O Hf Hf O O Hf O Hf O O O O Hf Hf O Hf O Hf O O Hf O O O O O Hf O Hf O O O O Hf O O O O Hf O O Hf O O Hf Hf O O Hf O Hf Hf O Hf O O O Hf O O O Hf O O O O O O Hf Hf O O Sr Sr O O O O O O O Ge Sr O Ge Ge O O O Ge Sr", "tags": "01010000111111011111110110011001001011101000011110000010000101001101001012122112212112211222111221112121111122121111221112221212122122122212122211111111111111111111", "positions_angstrom": [[3.743, 9.258, 7.221], [4.914, 3.993, 10.801], [0.996, 9.025, 6.379], [3.579, 1.659, 10.679], [5.669, 6.847, 7.387], [3.729, 0.395, 7.434], [1.188, 6.043, 6.06], [9.689, 3.949, 5.829], [9.835, 8.655, 12.039], [1.693, 0.002, 10.005], [8.776, 4.698, 12.051], [8.704, 1.353, 9.328], [1.47, 7.751, 10.232], [1.567, 4.146, 10.508], [6.398, 7.084, 8.812], [7.952, 6.936, 13.558], [6.176, 6.19, 15.817], [8.877, 5.635, 13.375], [0.179, 4.584, 9.869], [8.982, 0.262, 10.509], [7.197, 6.568, 11.073], [2.055, 5.408, 11.476], [3.985, 4.706, 6.181], [9.096, 2.332, 13.018], [2.767, 6.325, 16.508], [5.349, 4.508, 5.256], [6.988, 3.467, 7.089], [8.574, 2.688, 10.31], [5.551, 5.387, 13.3], [10.188, 5.199, 8.494], [9.614, 4.097, 7.456], [1.304, 2.704, 11.263], [8.946, 6.193, 8.779], [3.477, 3.138, 6.42], [3.655, 6.454, 15.079], [4.702, 2.614, 8.502], [5.233, 6.389, 14.532], [0.183, 7.937, 13.271], [4.03, 3.014, 9.882], [4.295, 1.884, 7.117], [8.278, 3.149, 11.853], [2.595, 9.152, 6.072], [4.532, 5.652, 7.432], [8.241, 4.316, 5.123], [0.747, 9.041, 7.99], [2.704, 3.855, 9.419], [2.413, 7.092, 11.406], [8.475, 8.444, 9.76], [3.907, 7.549, 11.489], [8.18, 1.117, 6.085], [0.695, 7.567, 5.713], [9.844, 1.242, 8.094], [0.072, 10.287, 5.891], [0.232, 5.026, 5.242], [1.931, 0.508, 12.561], [2.716, 5.594, 5.656], [6.854, 4.629, 5.938], [5.634, 1.477, 6.305], [7.288, 1.22, 8.496], [6.751, 2.989, 12.403], [9.772, 1.103, 6.443], [8.672, 9.296, 11.111], [5.046, 8.304, 6.884], [3.22, 8.6, 8.614], [10.371, 6.285, 13.406], [7.786, 7.0, 9.594], [6.85, 6.189, 6.448], [1.769, 9.027, 9.264], [0.929, 5.877, 7.671], [10.278, 2.436, 5.645], [2.074, 1.174, 11.14], [7.044, 1.832, 7.0], [4.446, 1.158, 20.238], [3.165, 2.979, 21.864], [8.747, 2.97, 19.599], [1.917, 6.471, 23.45], [6.02, 4.725, 23.874], [8.609, 1.077, 15.337], [3.167, 9.806, 19.801], [0.77, 4.722, 23.877], [1.917, 2.973, 23.45], [7.12, 3.516, 18.384], [8.415, 2.972, 21.865], [7.288, 3.095, 15.831], [3.811, 6.406, 17.758], [9.828, 8.221, 22.346], [7.167, 2.973, 23.451], [9.397, 7.048, 18.0], [5.44, 2.533, 19.136], [0.772, 8.222, 23.871], [4.579, 8.225, 22.346], [5.694, 9.975, 22.061], [1.977, 4.878, 16.338], [0.537, 3.615, 17.01], [1.749, 7.738, 12.79], [0.772, 1.224, 23.873], [8.414, 6.476, 21.864], [9.714, 8.313, 20.191], [5.528, 7.841, 13.743], [3.455, 1.07, 16.934], [3.213, 4.727, 23.822], [8.365, 6.681, 19.682], [0.443, 6.47, 22.061], [9.409, 4.578, 17.304], [3.724, 9.889, 17.906], [4.412, 8.186, 20.202], [8.313, 9.926, 19.631], [7.171, 8.346, 19.845], [0.445, 2.974, 22.06], [3.163, 9.972, 21.863], [1.879, 0.938, 19.682], [9.83, 4.721, 22.347], [1.84, 5.11, 19.634], [4.376, 4.511, 20.174], [7.55, 1.319, 17.034], [9.706, 1.146, 20.207], [8.464, 1.227, 23.822], [1.916, 9.972, 23.448], [0.448, 8.133, 18.212], [9.227, 4.806, 20.232], [0.043, 3.037, 15.158], [9.83, 1.224, 22.347], [6.021, 1.223, 23.876], [7.165, 6.474, 23.449], [2.444, 3.248, 19.904], [3.214, 8.223, 23.821], [3.328, 6.387, 19.73], [3.213, 1.225, 23.816], [1.977, 8.107, 19.536], [8.461, 4.724, 23.819], [4.579, 4.725, 22.347], [6.97, 6.054, 18.398], [8.464, 8.224, 23.822], [8.413, 9.975, 21.865], [7.525, 4.936, 16.805], [5.693, 2.974, 22.062], [3.164, 6.474, 21.864], [6.022, 8.226, 23.873], [3.51, 2.86, 18.285], [0.441, 9.972, 22.061], [5.469, 1.559, 17.35], [4.581, 1.223, 22.345], [7.167, 9.974, 23.452], [5.693, 6.476, 22.059], [0.542, 3.016, 19.066], [0.606, 0.542, 14.665], [1.882, 4.411, 13.803], [1.661, 7.465, 16.746], [8.586, 4.703, 14.665], [3.209, 0.416, 15.198], [3.872, 3.237, 13.412], [10.297, 10.013, 18.236], [7.536, 9.961, 17.724], [1.37, 1.547, 17.095], [0.402, 1.142, 18.671], [5.81, 8.132, 17.808], [0.122, 8.783, 14.579], [5.2, 3.814, 12.535], [6.771, 7.589, 12.448], [9.326, 1.95, 17.825], [7.251, 9.222, 11.971], [7.205, 1.391, 19.597], [8.75, 2.787, 14.726], [3.615, 9.435, 13.247]]}, "structure_after_r2SCAN": {"cell_angstrom": [10.5, 10.5, 29.0], "elements": "Si O Si O Si O Si Si O O O Si O Si O O O Si O O O O Si O Si O O O O Si O O O O O O Si Si Si Si Si O O O O O Si O O O O O O O O O Si O O O Si Si O O O Si O Si O O Si Si O O Hf Hf O O Hf O Hf O O O O Hf Hf O Hf O Hf O O Hf O O O O O Hf O Hf O O O O Hf O O O O Hf O O Hf O O Hf Hf O O Hf O Hf Hf O Hf O O O Hf O O O Hf O O O O O O Hf Hf O O Sr Sr O O O O O O O Ge Sr O Ge Ge O O O Ge Sr", "tags": "01010000111111011111110110011001001011101000011110000010000101001101001012122112212112211222111221112121111122121111221112221212122122122212122211111111111111111111", "positions_angstrom": [[3.743, 9.258, 7.221], [4.934, 3.889, 10.837], [0.996, 9.025, 6.379], [3.615, 1.569, 10.623], [5.669, 6.847, 7.387], [3.729, 0.395, 7.434], [1.188, 6.043, 6.06], [9.689, 3.949, 5.829], [9.941, 8.549, 12.019], [1.67, -0.058, 10.034], [8.729, 4.494, 12.089], [8.717, 1.287, 9.31], [1.501, 7.672, 10.198], [1.589, 4.102, 10.492], [6.398, 7.084, 8.812], [8.198, 6.696, 13.627], [6.596, 5.728, 15.766], [9.103, 5.382, 13.384], [0.204, 4.567, 9.864], [8.957, 0.203, 10.524], [7.291, 6.461, 11.066], [2.146, 5.334, 11.446], [3.985, 4.706, 6.181], [9.288, 2.117, 12.853], [3.201, 5.685, 16.4], [5.349, 4.508, 5.256], [6.988, 3.467, 7.089], [8.699, 2.64, 10.23], [5.974, 4.944, 13.286], [10.188, 5.199, 8.494], [9.614, 4.097, 7.456], [1.386, 2.661, 11.299], [8.946, 6.193, 8.779], [3.477, 3.138, 6.42], [4.028, 5.831, 14.978], [4.702, 2.614, 8.502], [5.609, 5.931, 14.503], [0.298, 7.715, 13.199], [4.037, 2.964, 9.883], [4.295, 1.884, 7.117], [8.363, 2.942, 11.79], [2.595, 9.152, 6.072], [4.532, 5.652, 7.432], [8.241, 4.316, 5.123], [0.747, 9.041, 7.99], [2.708, 3.782, 9.4], [2.487, 7.012, 11.349], [8.457, 8.421, 9.785], [3.988, 7.447, 11.344], [8.18, 1.117, 6.085], [0.695, 7.567, 5.713], [9.844, 1.242, 8.094], [0.072, 10.287, 5.891], [0.232, 5.026, 5.242], [2.145, 0.41, 12.561], [2.716, 5.594, 5.656], [6.854, 4.629, 5.938], [5.634, 1.477, 6.305], [7.288, 1.22, 8.496], [6.842, 2.547, 12.211], [9.772, 1.103, 6.443], [8.745, 9.223, 11.149], [5.046, 8.304, 6.884], [3.22, 8.6, 8.614], [10.566, 6.05, 13.158], [7.787, 6.974, 9.591], [6.85, 6.189, 6.448], [1.762, 8.98, 9.267], [0.929, 5.877, 7.671], [10.278, 2.436, 5.645], [2.13, 1.102, 11.146], [7.044, 1.832, 7.0], [5.026, 0.493, 20.066], [3.787, 2.302, 21.694], [9.328, 2.363, 19.389], [2.538, 5.794, 23.28], [6.642, 4.049, 23.704], [9.019, 0.593, 15.094], [3.731, 9.107, 19.625], [1.392, 4.045, 23.706], [2.539, 2.296, 23.28], [7.656, 2.882, 18.241], [9.037, 2.296, 21.694], [7.776, 2.647, 15.716], [4.278, 5.75, 17.612], [10.45, 7.544, 22.176], [7.789, 2.297, 23.281], [9.804, 6.385, 17.791], [5.994, 1.914, 18.99], [1.394, 7.545, 23.7], [5.201, 7.548, 22.176], [6.316, 9.298, 21.89], [2.404, 4.249, 16.252], [1.017, 2.947, 16.889], [1.882, 7.694, 12.737], [1.394, 0.547, 23.703], [9.036, 5.8, 21.694], [10.306, 7.599, 20.012], [5.718, 7.429, 13.733], [4.013, 0.443, 16.801], [3.835, 4.05, 23.652], [8.876, 6.038, 19.554], [1.064, 5.793, 21.89], [9.892, 3.85, 17.352], [4.305, 9.234, 17.738], [4.988, 7.506, 20.026], [8.856, 9.34, 19.443], [7.752, 7.75, 19.695], [1.067, 2.297, 21.89], [3.785, 9.296, 21.692], [2.451, 0.244, 19.488], [10.451, 4.045, 22.177], [2.405, 4.418, 19.561], [4.976, 3.824, 20.005], [8.069, 0.728, 16.841], [10.286, 0.485, 20.035], [9.086, 0.55, 23.652], [2.538, 9.295, 23.277], [0.893, 7.451, 18.1], [9.803, 4.165, 20.084], [0.432, 2.513, 15.02], [10.452, 0.547, 22.176], [6.643, 0.547, 23.706], [7.787, 5.798, 23.279], [3.006, 2.551, 19.764], [3.836, 7.547, 23.651], [3.876, 5.713, 19.574], [3.835, 0.548, 23.645], [2.533, 7.43, 19.346], [9.083, 4.048, 23.649], [5.201, 4.048, 22.177], [7.414, 5.412, 18.357], [9.086, 7.547, 23.652], [9.035, 9.298, 21.695], [8.073, 4.45, 16.719], [6.315, 2.297, 21.892], [3.786, 5.797, 21.694], [6.644, 7.55, 23.703], [4.056, 2.216, 18.131], [1.062, 9.296, 21.89], [6.018, 0.932, 17.186], [5.203, 0.547, 22.174], [7.789, 9.297, 23.281], [6.315, 5.799, 21.889], [1.099, 2.338, 18.929], [1.058, -0.004, 14.682], [2.079, 4.047, 13.682], [2.089, 6.819, 16.612], [9.1, 4.425, 14.693], [3.763, -0.126, 15.044], [4.079, 2.89, 13.401], [10.841, 9.345, 18.068], [8.089, 9.379, 17.544], [1.903, 0.909, 16.935], [0.952, 0.473, 18.511], [6.355, 7.545, 17.655], [0.152, 8.373, 14.601], [5.376, 3.482, 12.497], [7.037, 7.376, 12.527], [9.883, 1.27, 17.632], [7.374, 9.063, 12.1], [7.783, 0.756, 19.44], [9.164, 2.34, 14.59], [4.099, 9.38, 12.852]]}, "run_times": ["melt and quench of 2 cells with the learned potential PET-MAD, 64 runs (164 atoms): 3,518 to 6,139 s each on 4 vCPUs (AMD EPYC).", "r²SCAN relaxation, 128 runs (164 atoms): 112 to 991 s each on 16 vCPUs (AMD EPYC, Intel Xeon).", "HSE06 single point, 4 runs (164 atoms): 433 to 729 s each on 16 vCPUs (AMD EPYC, Intel Xeon)."]}